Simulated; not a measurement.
{"formula": "LaRh6Ge3Sb", "space_group": "P-6m2", "property": "Bader charges", "method": {"name": "r²SCAN, with Bader's analysis of the density", "program": "our DFT code", "known_error": "In our tests on over 100 crystals, our DFT code's and VASP's mean charges of an element differed by 0.01 e in the median, and by about 0.3 e at most, in perchlorates, where our DFT code's match a calculation with all the electrons."}, "notes": ["Sites are numbered by element in the order of the structure's list, and are given only where an element's atoms differ by 0.05 e or more.", "A Bader charge is not an oxidation state: in a salt it's usually smaller, and in an alloy it also counts how the atoms share the space.", "Our own script averages the atoms' charges, and gives any maximum of the density on a bond between two like atoms of a non-metal or metalloid to those atoms.", "Electrons between the atoms, as in an electride, count as an atom's unless the density has a maximum there.", "The values leave out spin–orbit coupling."], "values": {"mean_charges_e": {"La": 1.59, "Rh": -0.47, "Ge": 0.2, "Sb": 0.65}, "charges_of_unlike_sites_e": {"Rh1": -0.39, "Rh2": -0.56}, "mean_basin_volumes_Å3": {"La": 20.0, "Rh": 17.2, "Ge": 14.3, "Sb": 15.1}}, "structure": {"cell": {"a": 7.306, "c": 3.924}, "sites": [["La", "1a", 0, 0, 0], ["Rh", "3j", 0.5376, 0.4624, 0], ["Rh", "3k", 0.1953, 0.8047, 0.5], ["Ge", "3k", 0.8006, 0.1994, 0.5], ["Sb", "1c", "1/3", "2/3", 0]], "relaxed_in": "r²SCAN", "starting_structure": "a calculated one from the Open Quantum Materials Database"}, "ground_state": {"method": "r²SCAN", "program": "our DFT code", "energy_above_hull_meV_per_atom": 21, "magnetic_order": "none"}, "run_times": {"this_property": ["Our DFT code, r²SCAN single point with Bader charges (11 atoms, 637 k-points): 52 s on 4 vCPUs (AMD EPYC)."]}}